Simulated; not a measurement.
{"step": "C2H5* → CH3* + CH2*", "face": "Ni(111)", "about": "Part of a network of reactions for the thermal atomic layer deposition of Ni on itself. The slab was cut from the crystal at rev-vdW-DF2's lattice (a = 3.497 Å), and is 6.1 Å thick, with its lowest 50% of atoms held. It's a magnet in rev-vdW-DF2, with up to 0.7 μB on an atom, and the learned potentials that proposed its structures take no spin. In rev-vdW-DF2's tests of this slab with Cl, CO and an adatom, a finer k-mesh than the energies' moved an energy of adsorption by up to 0.01 eV (0.8%), a wider cell (where the site was the same) by 0.007 eV (0.4%), and more held layers by 0.01 eV (0.6%), where the percentages are of those energies' mean size. r²SCAN+rVV10 makes the clean slab a stronger magnet than rev-vdW-DF2 does (0.81 μB an atom against 0.65), and can stand apart on it: counted from CH₄ and H₂, it puts a C atom 0.48 eV higher, against at most 0.13 on the pure metals without spin.", "method": "Plane-wave PAW DFT in our DFT code. rev-vdW-DF2 made the structures and vibrations, from starts that learned potentials proposed, and r²SCAN+rVV10, optB88-vdW and RPBE are single points on those structures. optB88-vdW is close kin to rev-vdW-DF2, so their agreement shows little, and RPBE has no dispersion, so it binds large fragments too weakly. A star marks what is adsorbed. Each fragment is alone in its cell on a clean face, where a film that grows is crowded and rough. Energies are electronic, with no zero-point energy unless they say so. The slab is Ni64, with its lowest 32 atoms held, in a cell of 0.85 nm² by 22.5 Å, with a dipole correction. Its k-mesh is 2×2 shifted for structures and 3×3 shifted for energies, which are extrapolated from a Gaussian smearing of 0.2 eV. Each energy had a search for lower electronic states. rev-vdW-DF2's also tested for a magnet, and the other methods have spin only where it found one. Wavenumbers are with the slab held still, so by the reduced mass the stretch of a bond to one of its atoms is too low, by up to about half where that atom is much the lighter. Reactants and products are each at their lowest found, and apart, from runs that aren't among those timed here. Atoms count as bonded within 1.22 times the sum of their covalent radii plus 0.1 Å, and hollows of different stacking aren't told apart.", "search": "The learned potential PET-MAD began 18 scans and 40 guesses with the bonds half made, and refined the lowest, which it also tried at 24 other places. Another learned potential climbed from 32 copies of the lowest tops. DFT tried 3 of the lowest paths, and a lower one may exist. Moves between sites and conformers are taken to be faster than the step. One calculator jumped between all these structures, which is the likely cause of any warning on its trajectory's energy.", "known_errors": ["Against 15 barriers of small molecules on Ru, Rh, Ir and NiAl, derived from measurements (three are those of functionals that match molecular beams, one of them RPBE), the mean absolute error was 0.41 eV (46% of the mean size) in rev-vdW-DF2, 0.50 (55%) in r²SCAN+rVV10, 0.35 (39%) in optB88-vdW and 0.16 (18%) in RPBE. On average rev-vdW-DF2 put the 7 from the gas 0.56 eV (77%) too low, the 5 splittings on the surface 0.29 eV (31%) too low and the 3 recombinations 0.28 eV (22%) too high. In rev-vdW-DF2, 29 differences between them of over 0.2 eV (0.87 on average) were 58% off, and 86% had the right sign. So rev-vdW-DF2 missed our pass mark (0.2 eV and 25%, with differences under 50% off and 85% right in sign). RPBE met it. Trends between faces are barely tested. No measured case had a halogen, a precursor or a large ligand, or was on Mo or a silicide.", "A random 162 steps were searched again on PET-MAD alone, about three times as hard and from another seed. In rev-vdW-DF2 its top was over 0.1 eV lower (about 14% of a typical barrier) in 24, and that much higher in 11. Only 10 of the lower ones were converged saddles that lead to the products, and those were at most 0.5 eV lower.", "As a test of the program alone, VASP made r²SCAN+rVV10 single points on the same structures for 1099 steps of smaller fragments without spin. Its barriers differed from our DFT code's by a mean 0.004 eV (0.6% of their mean size), and by at most 0.03."], "outcome": "The top is a saddle that was converged on DFT's forces, with a negative curvature along its mode. DFT relaxations from its two sides gave the structures before and after it. Those could stop at 0.05 eV/Å, so either may be a shelf and no true minimum.", "top_above_the_reactants_eV": {"rev-vdW-DF2": 0.95, "r²SCAN+rVV10": 1.1, "optB88-vdW": 0.97, "RPBE": 1.07, "range": "0.15 eV, 15% of their mean size (0.15 eV without RPBE)"}, "reaction_energy_eV": {"rev-vdW-DF2": 0.04, "r²SCAN+rVV10": 0.05, "optB88-vdW": 0.13, "RPBE": 0.29, "range": "0.25 eV, 196% of their mean size (0.09 eV without RPBE)", "signs": "agree"}, "rates": {"about": "By transition-state theory, at kT/h over the highest in free energy of the top and the two sides, with no tunnelling, diffusion or count of equivalent paths. Where two fragments meet, a constant is per site, and is to be multiplied by both coverages. The adsorbate's atoms vibrate harmonically on a rigid slab, with imaginary modes and those under 50 cm⁻¹ raised to that, which understates the entropy of what is loosely bound.", "°C": [200, 300, 400], "forward": {"rev-vdW-DF2_zero_point_change_to_the_top_eV": -0.11, "rev-vdW-DF2_prefactor_over_the_top_at_300_°C_per_s": "1.7e+13", "log10_rate_constant_per_s": {"rev-vdW-DF2": [4.1, 5.8, 7.0], "r²SCAN+rVV10": [2.6, 4.5, 5.9], "optB88-vdW": [3.9, 5.6, 6.8], "RPBE": [2.9, 4.7, 6.1], "range": [1.5, 1.3, 1.1], "range_without_RPBE": [1.5, 1.3, 1.1]}}, "backward": {"rev-vdW-DF2_zero_point_change_to_the_top_eV": 0.06, "rev-vdW-DF2_prefactor_over_the_top_at_300_°C_per_s": "5.2e+13", "log10_rate_constant_per_s": {"rev-vdW-DF2": [3.3, 5.2, 6.4], "r²SCAN+rVV10": [1.9, 4.0, 5.4], "optB88-vdW": [4.0, 5.7, 6.9], "RPBE": [4.7, 6.3, 7.4], "range": [2.8, 2.3, 2.0], "range_without_RPBE": [2.1, 1.7, 1.5]}}}, "in_rev-vdW-DF2": {"apart": {"C2H5*": "C to 3 Ni", "CH2*": "C to 3 Ni; H to 1 Ni", "CH3*": "C to 3 Ni"}, "along_the_path": {"before": {"eV_against_the_top_on_the_structures_mesh": -0.92, "parting_C1–C4_Å": 1.53, "bonded": "C to 3 Ni; C to 1 Ni"}, "top": {"eV_against_the_top_on_the_structures_mesh": 0.0, "parting_C1–C4_Å": 2.08, "bonded": "C to 3 Ni; C to 1 Ni"}, "after": {"eV_against_the_top_on_the_structures_mesh": -0.55, "parting_C1–C4_Å": 2.85, "bonded": "C to 3 Ni; H to 1 Ni (×2); C to 2 Ni"}}, "at_the_top": {"bonds_to_the_slab_Å": {"C1–Ni(s)": [1.9, 2.0, 2.01], "C4–Ni(s)": [2.06]}, "own_bonds_Å": {"C1–H2": 1.12, "C1–H3": 1.11, "C4–H5": 1.09, "C4–H6": 1.09, "C4–H7": 1.11}, "bader_charge_e": -0.36, "bader_charges_e": {"C1": -0.4, "H2": 0.06, "H3": 0.06, "C4": -0.17, "H5": 0.03, "H6": 0.03, "H7": 0.03}, "work_function_eV": {"clean": 5.33, "with_it": 4.67}, "d_band_centre_of_the_bonded_atoms_when_clean_eV": -1.46, "moment_of_the_cell_μB": {"clean": 41.45, "with_it": 40.48}, "largest_move_of_a_slab_atom_Å": 0.27, "wavenumbers_cm-1": "388i 40 87 232 279 285 356 490 669 780 823 929 1160 1275 1369 1376 2791 2795 2824 3000 3074", "structure_Å": "C1 0.00 0.00 1.44; H2 -0.75 0.60 2.01; H3 0.14 -0.94 2.02; C4 1.64 0.94 2.29; H5 1.93 0.05 2.86; H6 1.01 1.62 2.88; H7 2.57 1.50 2.03; Ni(s) -1.23 0.74 0.03; Ni(s) 0.02 -1.43 0.04; Ni(s) 1.30 0.75 0.27"}}, "run_times": ["a search for a fragment's poses with the learned potential PET-MAD (71 atoms): 224 s on 16 vCPUs (Intel Xeon).", "a search for a step's saddles with the learned potential PET-MAD (71 atoms): 1,507 s on 16 vCPUs (AMD EPYC).", "rev-vdW-DF2 search for a saddle and its ends in our DFT code, with the learned potential PET-MAD choosing the steps (71 atoms): 3,365 s on 16 vCPUs (Intel Xeon).", "rev-vdW-DF2 relaxation of a slab in our DFT code (64 atoms): 78 s on 16 vCPUs (AMD EPYC).", "rev-vdW-DF2 single point on a slab in our DFT code, with a search for lower electronic states, 3 runs (64 to 71 atoms): 145 to 314 s each on 16 vCPUs (AMD EPYC, Intel Xeon).", "r²SCAN+rVV10 single point on a slab in our DFT code, with a search for lower electronic states, 2 runs (64 to 71 atoms): 434 to 550 s each on 16 vCPUs (AMD EPYC, Intel Xeon).", "optB88-vdW single point on a slab in our DFT code, with a search for lower electronic states, 2 runs (64 to 71 atoms): 158 to 159 s each on 16 vCPUs (AMD EPYC).", "RPBE single point on a slab in our DFT code, with a search for lower electronic states, 2 runs (64 to 71 atoms): 111 to 316 s each on 16 vCPUs (Intel Xeon).", "searches for saddles and their ends with a learned potential, and not DFT (71 atoms): 21 s on one shared H100.", "rev-vdW-DF2 force constants of an adsorbate by finite differences in our DFT code, 2 runs (71 atoms): 435 to 630 s each on 16 vCPUs (AMD EPYC)."]}